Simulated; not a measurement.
{"formula": "Ca2RhCuSn4", "space_group": "Amm2", "property": "optical response and colour of a metal", "method": {"name": "r²SCAN", "program": "dft", "known_error": "In our tests on 21 metals, its reflectance near 633 nm missed the measured one by 4 percentage points in the median, but by 19 to 28 in copper, TiN and AuAl₂, and in an earlier test by 38 in VN."}, "notes": ["The spectrum is that of independent particles, without local fields or spin–orbit coupling. The free electrons' damping isn't calculated, but taken as 0.1 eV. The transitions between bands are smeared by 0.1 eV, and their lifetimes, which would smooth peaks and dips, are left out.", "A reflectance is a flat surface's at normal incidence, and the colour is that of its mirror reflection in daylight. They and ε are means over polarisations. The film is free-standing and has that mean ε, and the sunlight is AM1.5G. The sphere is far smaller than the wavelength, and a value for a range is a mean over photon energy.", "The lowest plasmon is taken as the first energy at which ε₁ rises through zero with an ε₂ under 2, or under 5 if that zero is sharp. The strongest peak of energy loss can lie far higher. Over 8 eV ε₁ often grazes zero, so the plasmon can be many eV wide, and another zero could have counted. Its energy hasn't been tested against measurement."], "values": {"unscreened_plasma_energy_of_free_electrons_eV": 4.37, "least_unscreened_plasma_energy_over_polarisations_eV": 4.26, "polarisation_of_plasmon_and_onset": "none, as they are those of the mean ε", "lowest_plasmon_eV": 13.12, "interband_onset_eV": null, "reflectance_percent": {"450 nm": 50, "550 nm": 50, "633 nm": 49, "650 nm": 49}, "permittivity_at_633_nm": {"ε1": 1.3, "ε2": 16}, "interband_ε2": {"0.5 eV": 45, "0.75 eV": 30, "1 eV": 27, "1.25 eV": 22, "1.5 eV": 19, "2 eV": 16, "3 eV": 15, "5 eV": 7.6}, "colour_CIELAB": {"L*": 76, "a*": 0, "b*": 0, "C*": 0}, "sunlight_absorbed_by_an_opaque_piece_percent": 44, "daylight_through_a_10_nm_film_percent": 27, "width_of_hyperbolic_range_eV": 0.0, "absorption_of_a_small_sphere_in_water_um2_per_um3": {"400 to 700 nm": 15, "700 to 1350 nm": 6.7}, "mean_interband_ε2_from_800_to_2500_nm": 28}, "structure": {"cell": {"a": 7.413, "b": 4.339, "c": 11.238}, "sites": [["Ca", "2a", 0, 0, 0], ["Ca", "2b", 0.5, 0, 0.1318], ["Rh", "2a", 0, 0, 0.2726], ["Cu", "2b", 0.5, 0, 0.8568], ["Sn", "4c", 0.2029, 0, 0.7102], ["Sn", "4c", 0.2952, 0, 0.4198]], "relaxed_in": "r²SCAN", "starting_structure": "a calculated one from the Open Quantum Materials Database"}, "ground_state": {"method": "r²SCAN", "program": "dft", "energy_above_hull_meV_per_atom": 27, "magnetic_order": "none"}, "notes_on_the_results": {"notes": ["The free electrons' plasma energy is 4.37 eV (4.3 along a, 4.6 along b and 4.3 along c). The mean ε₁ first rises through zero at 1.85 eV, but with an ε₂ of 16 that is too damped to count as a plasmon. The lowest zero that is sharp, or has little loss, is the plasmon at 13.12 eV.", "The mean ε₂ of the transitions between bands is already over 1 at 0.3 eV, the lowest energy that is looked at, so no onset is given. A clear window, in which it stays under 1 just above the plasmon, is looked for only where the plasmon lies under 5 eV.", "At 633 nm, by axis, ε is 2.2 + 18i along a, 3.1 + 13i along b and −1.4 + 18i along c. Depending on the polarisation, it reflects 50% along a, 42% along b and 54% along c, a contrast of 12 points.", "The absorption of a small sphere of it in water has no strong, clear peak between 0.5 and 5 eV, but rises to 71 μm² per μm³ by 5 eV. The sphere's plasmon needs ε₁ near −3.5 and a small ε₂.", "From 1.29 eV to 3.03 eV, ε₁ is negative for one polarisation and positive for another. But to count as hyperbolic it has to be larger in size than ε₂ in both, and no such range is 0.05 eV wide. Within that stretch it comes nearest at 2.32 eV, where ε is −0.47 + 18i along a, 5.6 + 14i along b and −3.6 + 15i along c."]}, "run_times": {"this_property": ["r²SCAN single point with independent-particle optics (8 atoms, 320 k-points, 80-point k-mesh for the optics, 124 bands, k·p interpolation between the k-points): 1.8 min on 4 vCPUs (AMD EPYC)."]}}